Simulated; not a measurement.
{"formula": "LaPtGa3", "space_group": "I-4m2", "property": "Bader charges", "method": {"name": "r²SCAN, with Bader's analysis of the density", "program": "our DFT code", "known_error": "In our tests on over 100 crystals, our DFT code's and VASP's mean charges of an element differed by 0.01 e in the median, and by about 0.3 e at most, in perchlorates, where our DFT code's match a calculation with all the electrons."}, "notes": ["Sites are numbered by element in the order of the structure's list, and are given only where an element's atoms differ by 0.05 e or more.", "A Bader charge is not an oxidation state: in a salt it's usually smaller, and in an alloy it also counts how the atoms share the space.", "Our own script averages the atoms' charges, and gives any maximum of the density on a bond between two like atoms of a non-metal or metalloid to those atoms.", "Electrons between the atoms, as in an electride, count as an atom's unless the density has a maximum there.", "The values leave out spin–orbit coupling."], "values": {"mean_charges_e": {"La": 1.53, "Pt": -1.29, "Ga": -0.08}, "charges_of_unlike_sites_e": {"Ga1": -0.02, "Ga2": -0.11}, "mean_basin_volumes_Å3": {"La": 22.1, "Pt": 24.5, "Ga": 17.2}}, "structure": {"cell": {"a": 4.298, "c": 10.621}, "sites": [["La", "2a", 0, 0, 0], ["Pt", "2c", 0, 0.5, 0.25], ["Ga", "2d", 0, 0.5, 0.75], ["Ga", "4e", 0, 0, 0.3812]], "relaxed_in": "r²SCAN", "starting_structure": "a calculated one from the Materials Project"}, "ground_state": {"method": "r²SCAN", "program": "our DFT code", "energy_above_hull_meV_per_atom": 92, "magnetic_order": "none"}, "notes_on_the_results": {"notes": ["The remaining notes are on the crystal's structure and ground state.", "The crystal lies 92 meV per atom above another structure of this formula, one built by analogy in space group Cmcm."]}, "run_times": {"this_property": ["Our DFT code, r²SCAN single point with Bader charges (5 atoms, 864 k-points): 21 s on 4 vCPUs (AMD EPYC)."]}}